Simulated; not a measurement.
{"formula": "YAu2", "space_group": "I4/mmm", "property": "relaxed structure and ground state", "method": {"name": "MS2", "program": "VASP 6.6.1", "in_general": "The crystal is relaxed with density functional theory in VASP, a plane-wave PAW code, using MS2, a meta-GGA functional, with spin. DFT starts from a learned potential's guess (PET-MAD or PET-OMat) where that lies near the starting structure, and from the starting structure too where the guess goes far. A few collinear magnetic orders are tried wherever a moment survives, and the relaxation keeps the starting symmetry unless such an order lowers it. All this is at 0 K, for perfectly ordered crystals, without zero-point energy, spin–orbit coupling, a Hubbard U or long-range dispersion forces. VASP gives the energies, forces and stresses, and our own optimiser moves the atoms and the cell, with the stress corrected for the finite cutoff. In our tests, runs on one structure settled in states up to 0.17 eV per atom apart, and volumes were up to 8% too small."}, "values": {"volume_Å3_per_atom": 20.38, "density_g_per_cm3": 13.12, "formation_energy_eV_per_atom": -0.849, "band_gap_eV": 0.0, "magnetic_order": "none"}, "structure": {"cell": {"a": 3.69, "c": 8.979}, "sites": [["Y", "2a", 0, 0, 0], ["Au", "4e", 0, 0, 0.333]], "relaxed_in": "MS2", "starting_structure": "a calculated one from the Materials Project", "before_relaxation": {"space_group": "I4/mmm", "cell": {"a": 3.723, "c": 9.031}, "sites": [["Y", "2a", 0, 0, 0], ["Au", "4e", 0, 0, 0.3349]]}}, "notes_on_the_results": {"notes": ["Relaxed YAu₂: space group I4/mmm, 3 atoms in the primitive cell, 20.38 Å³ per atom, 13.12 g/cm³", "Neighbours: Y has 10 Au (2 at 2.99 and 8 at 3.01 Å) and 4 Y at 3.69 Å. Au has 5 Y (1 at 2.99 and 4 at 3.01 Å) and 5 Au at 3.00 Å.", "Formation energy: −0.849 eV per atom, from hcp Y (space group P6_3/mmc, ferromagnetic in MS2, unlike the real metal) and fcc Au (space group Fm-3m).", "Magnetism: no moments. No lower state came from starting with parallel spins.", "Band gap (MS2): none, so it is a metal. The density of states at the Fermi level, averaged over about 0.1 eV, is 0.36 per eV per atom."]}, "run_times": {"this_calculation": ["VASP, MS2 single point, 3 runs (3 atoms, light settings): from 36 s (400 k-points) to 1.7 min (400 k-points, spin-polarised) on 4 vCPUs, summing to 3.1 min.", "The learned potential PET-OMat, finite-difference Hessian to precondition DFT's relaxation, 2 runs (3 atoms): 9 to 13 s each on 4 vCPUs.", "VASP, MS2 relaxation (3 atoms, 288 k-points, 4 steps): 3.2 min on 4 vCPUs (AMD EPYC).", "VASP, MS2 relaxation (3 atoms, 1,944 k-points, 3 steps): 3.9 min on 16 vCPUs (AMD EPYC).", "VASP, MS2 single point with band energies (3 atoms, 864 k-points, bands at 153 k-points): 3.5 min on 4 vCPUs (Intel Xeon).", "Together these used 1.7 vCPU-hours."]}}